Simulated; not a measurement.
{"formula": "Sm3Rh4Sn13", "space_group": "Pm-3n", "property": "Bader charges", "method": {"name": "r²SCAN, with Bader's analysis of the density", "program": "our DFT code", "known_error": "In our tests on ten compounds of lanthanides with 4f in the core, our DFT code's charge on the lanthanide was 0.03 to 0.08 e higher than VASP's, and no other element's differed by more."}, "notes": ["Sites are numbered by element in the order of the structure's list, and are given only where an element's atoms differ by 0.05 e or more.", "A Bader charge is not an oxidation state: in a salt it's usually smaller, and in an alloy it also counts how the atoms share the space.", "Our own script averages the atoms' charges, and gives any maximum of the density on a bond between two like atoms of a non-metal or metalloid to those atoms.", "Electrons between the atoms, as in an electride, count as an atom's unless the density has a maximum there.", "The values leave out spin–orbit coupling.", "The remaining notes are on the crystal's structure and ground state.", "Sm is calculated as trivalent, with its 4f electrons held in the core, so their moment and levels are left out. Its PAW file is pslibrary's, regenerated with an added f projector that was set by agreement with VASP.", "The ground state's values with spin–orbit coupling are our DFT code's without it, plus the changes that VASP finds in r²SCAN, since our DFT code can't add it with our PAW files that hold 4f electrons in the core."], "structure": {"cell": {"a": 9.714}, "sites": [["Sm", "6c", 0.25, 0, 0.5], ["Rh", "8e", 0.25, 0.25, 0.25], ["Sn", "2a", 0, 0, 0], ["Sn", "24k", 0, 0.1532, 0.3076]], "relaxed_in": "r²SCAN", "starting_structure": "a measured one from the Crystallography Open Database"}, "values": {"mean_charges_e": {"Sm": 1.52, "Rh": -1.05, "Sn": -0.03}, "charges_of_unlike_sites_e": {"Sn1": -0.17, "Sn2": -0.02}, "mean_basin_volumes_Å3": {"Sm": 19.8, "Rh": 20.8, "Sn": 24.3}}, "ground_state": {"method": "r²SCAN", "program": "our DFT code", "energy_above_hull_meV_per_atom": 0, "magnetic_order_without_4f_moments": "none"}, "run_times": {"this_property": ["Our DFT code, r²SCAN single point with Bader charges (40 atoms, 5×5×5 k-mesh): 41 s on 16 vCPUs (Intel Xeon)."]}}